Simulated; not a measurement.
{"formula": "Zn3In2S6", "space_group": "P3m1", "property": "the band gap as a Kohn–Sham gap plus an explicit derivative discontinuity", "method": {"name": "the GLLB-SC potential, starting from the crystal as relaxed in r²SCAN+rVV10", "program": "GPAW 26.7.0", "run_in": "GLLB-SC", "in_general": "Kuisma and colleagues' potential (2010) models exact exchange, and jumps when an electron is added. It runs self-consistently on the ground state's structure, in any antiferromagnetic order, without spin–orbit coupling. Against measured gaps (Tran and Blaha's list, 2017), at measured cells, ours err by 0.35 eV without bias for 29 common s–p semiconductors. They average 0.8 eV too high for 19 wide-gap insulators, and 0.9 too low for four copper(I) compounds. GPAW gives the levels and the discontinuity, and our own scripts find the band edges. Any check in JDFTx uses pseudopotentials from an atomic solver of our own, since it can't read GPAW's files."}, "structure": {"cell": {"a": 3.859, "c": 18.157}, "sites": [["Zn", "1a", 0, 0, 0], ["Zn", "1a", 0, 0, 0.4221], ["Zn", "1b", "1/3", "2/3", 0.5892], ["In", "1b", "1/3", "2/3", 0.1845], ["In", "1c", "2/3", "1/3", 0.7957], ["S", "1a", 0, 0, 0.2401], ["S", "1a", 0, 0, 0.556], ["S", "1a", 0, 0, 0.8764], ["S", "1b", "1/3", "2/3", 0.0461], ["S", "1b", "1/3", "2/3", 0.3847], ["S", "1b", "1/3", "2/3", 0.7232]], "relaxed_in": "r²SCAN+rVV10", "starting_structure": "a calculated one from the Materials Project"}, "values": {"band_gap_in_GLLB-SC_in_eV": 0.71, "excess_of_the_least_direct_gap_over_the_band_gap_in_GLLB-SC_in_eV": 0}, "notes_on_the_results": {"notes": ["Band gap in GLLB-SC, by GPAW, on the structure that r²SCAN+rVV10 gave: 0.71 eV, direct, at Γ.", "The Kohn–Sham levels lie 0.51 eV apart, and the derivative discontinuity raises the empty ones by 0.20 eV.", "Band gap in r²SCAN+rVV10 itself, by our DFT code in the ground state: 0.32 eV, direct, at Γ."]}, "run_times": {"this_calculation": ["GPAW, GLLB-SC ground state and band-edge search (11 atoms, 144 k-points): 2.3 min on 16 vCPUs (AMD EPYC)."]}}